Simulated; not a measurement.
{"formula": "VCo4Zn3", "space_group": "I4/mmm", "property": "magnetic ground state among collinear orders", "method": {"name": "r²SCAN", "program": "dft", "known_error": "On metals of V to Ni other than oxides and halides in our tests, it told rightly whether a magnet has a net moment or is an antiferromagnet in 82 of 96, made strong magnets' net moments 14% too large on average, and gave moments to 13 of 22 that have no magnetic order. Its competing phases and elements may have used any of our builds. Put on one zero, their energies agreed within 0.13 meV per atom in nine of ten, but about one magnetic run in fifty ended in another state."}, "notes": ["The moments are spins alone, and a site's is that within a sphere whose radius is about 0.4 of its atom's shortest bond.", "r²SCAN puts the magnetic metals Cr, Fe and Co too low in energy beside many of their compounds, so one that has been made can seem unstable, most of all where that element is among its competing phases.", "Plain r²SCAN's moments in the antiferromagnetic metals that we tested were about right where the measured ones are large, but 1 to 2 μB too high where those are about 2 μB or less. Plain r²SCAN also gives moments, small or large, to many metals that have no magnetic order."], "caution": "Some of these results are doubtful; see the notes after them.", "structure": {"cell": {"a": 4.058, "c": 11.406}, "sites": [["V", "2a", 0, 0, 0], ["Co", "8g", 0, 0.5, 0.1221], ["Zn", "2b", 0, 0, 0.5], ["Zn", "4e", 0, 0, 0.2507]], "relaxed_in": "r²SCAN", "starting_structure": "a calculated one from the Alexandria database"}, "values": {"magnetic_order": "antiferromagnetic", "kind_of_order_is_decided_in_this_method": true, "net_moment_μB_per_formula_unit": 0.0, "site_moments_μB": {"Co": [1.3, -1.3]}, "list_of_orders": [{"order": "the ground state's order (spins opposed in none of the Co–Co pairs at 2.79 Å, half at 2.87 Å and all at 2.92 Å)", "energy_meV_per_magnetic_atom": -129}, {"order": "spins opposed in all of the Co–Co pairs at 2.79 Å, none at 2.87 Å and all at 2.92 Å", "energy_meV_per_magnetic_atom": -115}, {"order": "spins opposed in none of the Co–Co pairs at 2.79 Å, all at 2.87 Å and all at 2.92 Å", "energy_meV_per_magnetic_atom": -84}, {"order": "spins opposed in all of the Co–V pairs at 2.46 Å, none of the Co–Co pairs at 2.79 Å, none at 2.87 Å and all at 2.92 Å (0.7 μB on V and 1.0 μB on Co)", "energy_meV_per_magnetic_atom": -65}, {"order": "parallel spins on Co with V opposed (0.5 μB on V)", "energy_meV_per_magnetic_atom": 0}]}, "ground_state": {"method": "r²SCAN", "program": "dft", "energy_above_hull_meV_per_atom": 67}, "notes_on_the_results": {"notes": ["By their coarse meshes of k-points, the list's energies can be several meV off.", "Spins are parallel out to 2.79 Å, and opposed in half of the Co–Co pairs at 2.87 Å and in all at 2.92 Å.", "This is the lowest state found from 24 collinear starts. The list's distances and energies, per Co, are from rougher runs with fewer k-points, on one structure close to the final one. With the two compared states relaxed and with the full k-points, this state lies 83 meV per Co below the state without moments. The list leaves out further states, from −78 up.", "In its magnetic order, a distortion strains the crystal by up to 2.1%, which is averaged out in the structure that is given."]}}